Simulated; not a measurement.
{"formula": "Zr6RuPt", "space_group": "I4/mmm", "property": "electric field gradients and quadrupole couplings", "method": {"name": "r²SCAN", "program": "dft", "known_error": "These runs use's own PAW data, which differ from the ground state's."}, "notes": ["The gradients are for atoms at rest. Vzz is the tensor's principal value of largest size. A coupling is the size of eQVzz/h, for the isotope's tabulated quadrupole moment Q (Stone, IAEA, INDC(NDS)-0833, 2021). A site's number counts its element's sites in the structure's order.", "Spin–orbit coupling is left out, which can move the gradients at and beside Pt. In our tests it moved some heavy elements' by next to nothing, and Bi's in Bi₂Se₃ by over half.", "We haven't compared a gradient at Pt with measurement, so the known error doesn't cover it."], "caution": "Some of these results are doubtful; see the notes after them.", "values": {"sites": {"Zr1": {"Vzz_1e21_V_per_m2": 5.54, "asymmetry": 0.0, "isotope": "91Zr", "quadrupole_coupling_size_MHz": 23.6, "highest_NQR_line_MHz": 7.07}, "Zr2": {"Vzz_1e21_V_per_m2": -1.38, "asymmetry": 0.94, "isotope": "91Zr", "quadrupole_coupling_size_MHz": 5.88, "highest_NQR_line_MHz": 1.57}, "Ru": {"Vzz_1e21_V_per_m2": -7.57, "asymmetry": 0.0, "isotope": "101Ru", "quadrupole_coupling_size_MHz": 84.2, "highest_NQR_line_MHz": 25.3}, "Pt": {"Vzz_1e21_V_per_m2": -7.64, "asymmetry": 0.0, "Vzz_axis": "along c"}}}, "structure": {"cell": {"a": 4.701, "c": 14.8}, "sites": [["Zr", "4e", 0, 0, 0.2486], ["Zr", "8g", 0, 0.5, 0.1097], ["Ru", "2a", 0, 0, 0], ["Pt", "2b", 0, 0, 0.5]], "relaxed_in": "r²SCAN", "starting_structure": "a calculated one from the Alexandria database"}, "ground_state": {"method": "r²SCAN", "program": "dft", "energy_above_hull_meV_per_atom": 82, "magnetic_order": "none"}, "notes_on_the_results": {"notes": ["By Löwdin's projections in the DFT code, Pt's d orbitals hold 8.91 electrons, and dxy + dx²−y² − (dxz + dyz)/2 − dz² is +0.04, with z along the axis of Vzz. These counts move charge from anions to cations, so they compare only between sites with like neighbours, and to about 0.03 electron. A positive imbalance makes Vzz more positive, but uneven p orbitals, which aren't counted, often outweigh it.", "The gradient at Pt is what is left of large parts that cancel.", "At Zr1, Zr2 and Ru, a coarser mesh of k-points may change the gradient by up to a quarter, or by 0.04 × 10²¹ V/m² where it is small.", "Where the asymmetry is near 1, Vzz's sign and axis say little."]}, "run_times": {"this_property": ["r²SCAN single point with electric field gradients (8 atoms, 2,700 k-points): 1.7 min on 4 vCPUs (Intel Xeon).", "r²SCAN single point with electric field gradients on a coarser k-mesh as a check (8 atoms, 1,125 k-points): 42 s on 4 vCPUs (Intel Xeon).", "r²SCAN single point (8 atoms, 576 k-points): 20 s on 4 vCPUs (Intel Xeon).", "Together these used 11 vCPU-minutes."]}}